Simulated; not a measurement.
{"formula": "Y5RuPt2", "space_group": "Pbam", "property": "plasma frequency and Fermi velocity", "method": {"name": "r²SCAN", "program": "The DFT code and BoltzTraP2 26.3.1", "known_error": "In our tests on 28 metals, its plasma frequencies missed the measured ones by 13% in the median and were mostly too high, most of all in the magnets Fe and FeSn, at 1.7 and 2.6 times the measured."}, "notes": ["BoltzTraP2 interpolated the bands from 1632 irreducible k-points. The sums over the Fermi surface are at 300 K, without spin–orbit coupling. The plasma frequency is Drude's, unscreened. All electrons are taken to have one mean free path λ, which isn't calculated. Correlations that make electrons heavier are left out."], "values": {"plasma_frequency_eV": 1.99, "rms_fermi_velocity_1e5_m_per_s": 2.5, "resistivity_times_mean_free_path_1e-16_ohm_m2": 34.8, "lowest_plasma_frequency_eV": 1.64, "highest_plasma_frequency_eV": 2.34, "resistivity_times_mean_free_path_along_best_axis_1e-16_ohm_m2": 27.4, "resistivity_times_mean_free_path_along_worst_axis_1e-16_ohm_m2": 44.0}, "structure": {"cell": {"a": 7.72, "b": 11.953, "c": 4.232}, "sites": [["Y", "2a", 0, 0, 0], ["Y", "4g", 0.1629, 0.3004, 0], ["Y", "4h", 0.1749, 0.5903, 0.5], ["Ru", "2c", 0, 0.5, 0], ["Pt", "4h", 0.04, 0.8282, 0.5]], "relaxed_in": "r²SCAN", "starting_structure": "a calculated one from the Alexandria database"}, "ground_state": {"method": "r²SCAN", "program": "dft", "energy_above_hull_meV_per_atom": 13, "magnetic_order": "none"}, "notes_on_the_results": {"notes": ["The plasma frequency is 2.34 eV along c, 1.94 along a and 1.64 along b, with a root mean square of 1.99. On their own k-mesh, these sums have 0.59 states per eV and atom at the Fermi level.", "The resistivity times λ is 27.4 × 10⁻¹⁶ Ω m² along c, 36.9 along a and 44.0 along b, with a harmonic mean of 34.8."]}, "run_times": {"this_property": ["r²SCAN single point with band energies, 10 runs (16 atoms, 112 k-points): from 19 s (bands at 255 k-points) to 87 s (bands at 649 k-points) on 16 vCPUs, summing to 7.1 min.", "BoltzTraP2, band interpolation and Boltzmann transport, 5 runs (16 atoms): from 3 s (8 bands, 46 irreducible k-points) to 20 s (11 bands, 1,632 irreducible k-points) on 4 vCPUs (AMD EPYC), summing to 37 s.", "Together these used 1.9 vCPU-hours."]}}